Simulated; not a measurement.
{"formula": "Na5P3O10", "space_group": "C2/c", "property": "electronic permittivity and Born charges", "method": {"name": "HSE06 perturbation theory, with the ions held, on the structure from r²SCAN", "program": "dft", "known_error": "In our tests of HSE06 on 19 crystals without moments, the electronic permittivity was typically 2% from the measured one, and at worst 35% too low."}, "notes": ["The indices and the reflectance, at normal incidence, hold well below the gap and above the vibrations, and the polarisability is by Clausius and Mossotti's relation. A single permittivity is a mean over directions, and the single index and the reflectance follow from the mean electronic permittivity. The principal indices are listed lowest first, and the birefringence is their spread.", "Tensors have x along a and y in the plane of a and b, and a Born tensor is that of the atom at its site's listed position, with a row for each direction of the field. An element's sites are numbered in the structure's order.", "The structure's stability wasn't tested in HSE06.", "The remaining notes are on the crystal's structure and ground state.", "The gap in r²SCAN is typically 20 to 30% too narrow, by our tests."], "structure": {"cell": {"a": 15.918, "b": 5.201, "c": 11.186, "beta": 92.75}, "sites": [["Na", "4c", 0.25, 0.25, 0], ["Na", "8f", 0.038, 0.2395, 0.9603], ["Na", "8f", 0.1586, 0.2334, 0.7084], ["P", "4e", 0, 0.1977, 0.25], ["P", "8f", 0.1468, 0.3034, 0.4015], ["O", "8f", 0.0393, 0.0483, 0.1525], ["O", "8f", 0.0664, 0.399, 0.3071], ["O", "8f", 0.1186, 0.4094, 0.5197], ["O", "8f", 0.1501, 0.0135, 0.3931], ["O", "8f", 0.22, 0.447, 0.3525]], "relaxed_in": "r²SCAN", "starting_structure": "a measured one from the Crystallography Open Database"}, "values": {"electronic_permittivity": 2.19, "refractive_index": 1.48, "principal_refractive_indices": [1.47, 1.471, 1.501], "birefringence": 0.03, "reflectance_below_the_gap": 0.038, "electronic_polarisability_Å3_per_formula_unit": 15.7, "electronic_permittivity_tensor": [[2.22, 0, 0.04], [0, 2.16, 0], [0.04, 0, 2.19]], "born_charges_e": [{"site": "Na1", "mean": 1.1, "tensor": [[1.11, -0.07, 0.18], [0, 1.24, 0], [0.15, -0.04, 0.95]]}, {"site": "Na2", "mean": 1.06, "tensor": [[1.0, 0, -0.06], [0.02, 1.13, 0.05], [-0.1, 0, 1.06]]}, {"site": "Na3", "mean": 1.11, "tensor": [[1.1, -0.01, -0.08], [0.06, 1.08, 0.01], [-0.03, -0.02, 1.15]]}, {"site": "P1", "mean": 3.25, "tensor": [[3.47, 0, 0.49], [0, 2.8, 0], [0.55, 0, 3.47]]}, {"site": "P2", "mean": 3.06, "tensor": [[3.28, -0.01, 0.23], [0.26, 2.87, 0.21], [0.24, 0, 3.03]]}, {"site": "O1", "mean": -1.4, "tensor": [[-1.29, 0.21, 0.16], [0.22, -1.24, -0.33], [0.19, -0.31, -1.68]]}, {"site": "O2", "mean": -1.69, "tensor": [[-2.1, -0.29, -0.93], [-0.3, -1.31, -0.17], [-0.97, -0.17, -1.66]]}, {"site": "O3", "mean": -1.45, "tensor": [[-1.3, 0.08, 0.14], [0.07, -1.25, -0.29], [0.3, -0.29, -1.81]]}, {"site": "O4", "mean": -1.43, "tensor": [[-1.21, 0.1, -0.09], [0.02, -1.98, -0.08], [-0.1, 0, -1.1]]}, {"site": "O5", "mean": -1.44, "tensor": [[-1.78, -0.37, 0.29], [-0.35, -1.32, 0.16], [0.12, 0.12, -1.21]]}]}, "measured": ["Measured on Na5P3O10 (α): refractive index 1.478 (at 589 nm, middle principal value).", "Measured on Na5P3O10 (β): refractive index 1.502 (at 589 nm, greatest principal value)."], "ground_state": {"method": "r²SCAN", "program": "dft", "energy_above_hull_meV_per_atom": 0, "magnetic_order": "none"}, "notes_on_the_results": {"notes": ["The remaining notes are on the crystal's structure and ground state.", "Another structure of this formula, a measured one (COD 2310801) in space group C2/c too but with its atoms arranged differently, lies 7 meV per atom above the crystal."]}, "run_times": {"this_property": ["HSE06 single point (36 atoms, 9 k-points): 9 s on 16 vCPUs (AMD EPYC).", "HSE06 DFPT permittivity and Born charges with their ground state (36 atoms, 9 k-points, further k-points of its own for the field's response): 2.6 min on 16 vCPUs (Intel Xeon).", "Together these used 45 vCPU-minutes."]}}